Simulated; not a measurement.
{"formula": "Mo2N", "space_group": "Pmmn", "property": "Bader charges", "method": {"name": "r²SCAN, with Bader's analysis of the density", "program": "our DFT code", "known_error": "In our tests on over 100 crystals, our DFT code's and VASP's mean charges of an element differed by 0.01 e in the median, and by about 0.3 e at most, in perchlorates, where our DFT code's match a calculation with all the electrons."}, "notes": ["Sites are numbered by element in the order of the structure's list, and are given only where an element's atoms differ by 0.05 e or more.", "A Bader charge is not an oxidation state: in a salt it's usually smaller, and in an alloy it also counts how the atoms share the space.", "Our own script averages the atoms' charges, and gives any maximum of the density on a bond between two like atoms of a non-metal or metalloid to those atoms.", "Electrons between the atoms, as in an electride, count as an atom's unless the density has a maximum there."], "structure": {"origin_choice": 2, "cell": {"a": 2.882, "b": 4.187, "c": 5.944}, "sites": [["Mo", "2a", 0.25, 0.25, 0.1166], ["Mo", "2a", 0.25, 0.25, 0.6646], ["N", "2b", 0.25, 0.75, 0.6208]], "relaxed_in": "r²SCAN", "starting_structure": "a calculated one from the Open Quantum Materials Database"}, "values": {"mean_charges_e": {"Mo": 0.75, "N": -1.49}, "charges_of_unlike_sites_e": {"Mo1": 0.54, "Mo2": 0.95}, "mean_basin_volumes_Å3": {"Mo": 13.5, "N": 9.0}}, "ground_state": {"method": "r²SCAN", "program": "our DFT code", "energy_above_hull_meV_per_atom": 2, "magnetic_order": "none"}, "run_times": {"this_property": ["Our DFT code, r²SCAN single point with Bader charges (6 atoms, 1,152 k-points): 16 s on 4 vCPUs (AMD EPYC)."]}}